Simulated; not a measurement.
{"formula": "HfMnB4", "space_group": "P6/mmm", "property": "optical response and colour of a metal", "method": {"name": "r²SCAN", "program": "dft", "known_error": "In our tests on 21 metals, its reflectance near 633 nm missed the measured one by 4 percentage points in the median, but by 19 to 28 in copper, TiN and AuAl₂, and in an earlier test by 38 in VN."}, "notes": ["The spectrum is that of independent particles, without local fields or spin–orbit coupling. The free electrons' damping isn't calculated, but taken as 0.1 eV. The transitions between bands are smeared by 0.1 eV, and their lifetimes, which would smooth peaks and dips, are left out.", "A reflectance is a flat surface's at normal incidence, and the colour is that of its mirror reflection in daylight. They and ε are means over polarisations. The film is free-standing and has that mean ε, and the sunlight is AM1.5G. The sphere is far smaller than the wavelength, and a value for a range is a mean over photon energy.", "These are the figures of the magnetic order that is given, and can change much with that order. The plasma energy and colour can be far off if the moments are false.", "The lowest plasmon is taken as the first energy at which ε₁ rises through zero with an ε₂ under 2, or under 5 if that zero is sharp. The strongest peak of energy loss can lie far higher. Over 8 eV ε₁ often grazes zero, so the plasmon can be many eV wide, and another zero could have counted. Its energy hasn't been tested against measurement.", "The remaining notes are on the crystal's structure and ground state.", "r²SCAN can give a metal moments that are too large, or that the real one lacks, and can choose the wrong order."], "structure": {"cell": {"a": 3.082, "c": 6.459}, "sites": [["Hf", "1a", 0, 0, 0], ["Mn", "1b", 0, 0, 0.5], ["B", "4h", "1/3", "2/3", 0.268]], "relaxed_in": "r²SCAN", "starting_structure": "a calculated one from the Open Quantum Materials Database"}, "values": {"unscreened_plasma_energy_of_free_electrons_eV": 2.95, "least_unscreened_plasma_energy_over_polarisations_eV": 2.23, "polarisation_of_plasmon_and_onset": "across c", "lowest_plasmon_eV": 23.29, "interband_onset_eV": null, "reflectance_percent": {"450 nm": 46, "550 nm": 52, "633 nm": 51, "650 nm": 51}, "permittivity_at_633_nm": {"ε1": 4.5, "ε2": 22}, "interband_ε2": {"0.5 eV": 56, "0.75 eV": 41, "1 eV": 33, "1.25 eV": 31, "1.5 eV": 25, "2 eV": 21, "3 eV": 11, "5 eV": 10}, "colour_CIELAB": {"L*": 77, "a*": -3, "b*": 5, "C*": 6}, "sunlight_absorbed_by_an_opaque_piece_percent": 46, "daylight_through_a_10_nm_film_percent": 23, "width_of_hyperbolic_range_eV": 0.0, "absorption_of_a_small_sphere_in_water_um2_per_um3": {"400 to 700 nm": 15, "700 to 1350 nm": 5.2}, "mean_interband_ε2_from_800_to_2500_nm": 36}, "ground_state": {"method": "r²SCAN", "program": "dft", "energy_above_hull_meV_per_atom": 30, "magnetic_order": "antiferromagnetic"}, "notes_on_the_results": {"notes": ["The free electrons' plasma energy is 2.95 eV (3.3 across c and 2.2 along c). The plasmon is given for light polarised across c, where the crystal conducts best. That polarisation's ε₁ first rises through zero at 0.80 eV, but with an ε₂ of 38 that is too damped to count as a plasmon. The lowest zero that is sharp, or has little loss, is the plasmon at 23.29 eV.", "Up to 8 eV, the mean ε₂ of the transitions between bands has a local peak of 11 at 5.4 eV. For light polarised across c, the ε₂ of the transitions between bands is already over 1 at 0.3 eV, the lowest energy that is looked at, so no onset is given. A clear window, in which it stays under 1 just above the plasmon, is looked for only where the plasmon lies under 5 eV.", "At 633 nm, by axis, ε is 5.1 + 17i across c and 3.2 + 30i along c. Depending on the polarisation, it reflects 47% across c and 58% along c, a contrast of 11 points.", "The absorption of a small sphere of it in water has no strong, clear peak between 0.5 and 5 eV, but rises to 34 μm² per μm³ by 5 eV. The sphere's plasmon needs ε₁ near −3.5 and a small ε₂.", "From 5.74 eV to 8 eV, the highest that is looked at, ε₁ is negative for one polarisation and positive for another, and that is the widest of several such stretches. But to count as hyperbolic it has to be larger in size than ε₂ in both, and no such range is 0.05 eV wide. Within that stretch it comes nearest at 6.84 eV, where ε is 2.7 + 7.7i across c and −2.4 + 6.7i along c."]}, "run_times": {"this_property": ["r²SCAN single point with independent-particle optics (12 atoms, 1,024 k-points, 112 bands, k·p interpolation between the k-points, spin-polarised): 92 s on 16 vCPUs (Intel Xeon)."]}}